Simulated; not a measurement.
{"formula": "YPtSn4", "space_group": "Cmcm", "property": "Mössbauer parameters", "of": {"nucleus": "119Sn"}, "method": {"name": "r²SCAN", "program": "dft", "known_error": "In our tests its isomer shifts missed 27 measured ones by 0.12 mm/s on average, and its splittings were typically a quarter off, and too large for tin(II)."}, "notes": ["The parameters are for atoms at rest. Velocities are for the γ ray of 23.87 keV. The splitting has the sign of eQVzz, for the excited level's tabulated quadrupole moment Q of −132 mb (Stone, IAEA, INDC(NDS)-0833, 2021). A site's number counts its element's sites in the structure's order.", "The isomer shift is against CaSnO₃ or SnO₂, from the density at the nucleus by a straight line that is fitted to the measured shifts of 27 sites. How well it ranks similar crystals hasn't been tested.", "Spin–orbit coupling is left out, which can move the gradients at and beside Pt and Sn. In our tests it moved some heavy elements' by next to nothing, and Bi's in Bi₂Se₃ by over half.", "Where the asymmetry is near 1, the signs and Vzz's axis say little.", "The remaining notes are on the crystal's structure and ground state.", "r²SCAN puts grey tin, the reference for Sn, about 0.1 eV per atom too far below white tin, the metal (against the real difference in Mehl et al., arXiv:2010.07168). So a metal's formation energy can be about 0.1 eV too high for each Sn atom, as our fit to measured intermetallics also finds, with a wide scatter. That changes its energy above the hull only where elemental Sn is a competing phase."], "structure": {"cell": {"a": 4.341, "b": 21.301, "c": 6.409}, "sites": [["Y", "4c", 0, 0.4096, 0.25], ["Pt", "4c", 0, 0.6948, 0.25], ["Sn", "4a", 0, 0, 0], ["Sn", "4c", 0, 0.5698, 0.25], ["Sn", "8f", 0, 0.1925, 0.5127]], "relaxed_in": "r²SCAN", "starting_structure": "a calculated one from the Alexandria database"}, "values": {"sites": {"Sn1": {"isomer_shift_mm_per_s": 2.25, "quadrupole_splitting_mm_per_s": 1.45, "Vzz_1e21_V_per_m2": 15.1, "asymmetry": 0.99}, "Sn2": {"isomer_shift_mm_per_s": 2.2, "quadrupole_splitting_mm_per_s": -1.65, "Vzz_1e21_V_per_m2": 19.8, "asymmetry": 0.21, "Vzz_axis": "along a"}, "Sn3": {"isomer_shift_mm_per_s": 2.16, "quadrupole_splitting_mm_per_s": 0.76, "Vzz_1e21_V_per_m2": -8.87, "asymmetry": 0.48, "Vzz_axis": "along a"}}, "mean_isomer_shift_mm_per_s": 2.19}, "ground_state": {"method": "r²SCAN", "program": "dft", "energy_above_hull_meV_per_atom": 130, "magnetic_order": "none"}, "notes_on_the_results": {"notes": ["At Sn1 the asymmetry is so near 1 that the quadrupole splitting and Vzz have no sign.", "By Löwdin's projections, Sn1's valence shell holds 1.46 s and 2.70 p electrons, of which the p orbital along the axis of Vzz holds 0.76 electrons, and the two across it 0.97 each on average; Sn2's valence shell holds 1.47 s and 2.67 p electrons, of which the p orbital along the axis of Vzz holds 0.73 electrons, and the two across it 0.97 each on average; Sn3's valence shell holds 1.51 s and 2.60 p electrons, of which the p orbital along the axis of Vzz holds 0.94 electrons, and the two across it 0.83 each on average. These counts move charge from anions to cations, so they compare only between sites with like neighbours, and to about 0.03 electron. In our tests such counts followed large changes of a gradient, but not always those of about 10%. In a few test crystals an s electron was worth about +3.6 mm/s of shift, and a p electron −0.4."]}, "run_times": {"this_property": ["r²SCAN single point with electric field gradients, 2 runs (12 atoms): 12 s (336 k-points) and 20 s (630 k-points) on 16 vCPUs (Intel Xeon).", "r²SCAN single point (12 atoms, 336 k-points): 31 s on 16 vCPUs (Intel Xeon).", "Together these used 17 vCPU-minutes."]}}